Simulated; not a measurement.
{"formula": "Ti3Sn7O20", "space_group": "Cmmm", "property": "point defect", "of": {"defect": "interstitial Ti"}, "method": {"name": "HSE06 supercell at one k-point, with the atoms held where r²SCAN left them after a search in PBEsol, and corrected for its size", "program": "VASP 6.6.1, with our DFT code for the band gap and the permittivities, and pydefect 0.10.1 for the correction", "known_error": "This sort of defect wasn't checked systematically, but donors' levels deeper than 0.1 eV were 0.3 eV from measured ones on average, and anion vacancies' 0.5 eV."}, "notes": ["Charges from +4 to +2 were calculated, in a supercell of 120 atoms whose images lie 9.4 Å apart. There, at one mean-value k-point, away from Γ, VASP relaxed ten defect structures with PBEsol, and then, with r²SCAN, the best at each charge that the defect held. A relaxation stops, often at its first step in the second functional, once it is predicted to gain under 4 meV more in the first or 8 meV in the second, and that gain is counted. One that runs out of steps may have up to 50 meV left. The size correction (after Kumagai and Oba) uses a static permittivity of 20 to 23 by axis.", "Where Ti has a partly filled d or f shell, its levels are less sure, since its structures and spins come from semilocal functionals, and a hybrid too can misplace such a shell.", "Each charge's spin was chosen at a k-point that splits degenerate levels, and in PBEsol unless another came close there, so a higher one may be the true one. Only its likeliest places were calculated, so a lower one may have been missed. Only the nearest neighbours are listed, so longer bonds may be left out.", "In such a compound of Ti, HSE06's gap may be too wide as well as too narrow, and the levels' depths err with it.", "The remaining notes are on the crystal's structure and ground state.", "The gap in r²SCAN is typically 20 to 30% too narrow, by our tests."], "caution": "Some of these results are doubtful; see the notes after them.", "structure": {"cell": {"a": 6.657, "b": 6.662, "c": 15.678}, "sites": [["Ti", "2a", 0, 0, 0], ["Ti", "4l", 0, 0.5, 0.2995], ["Sn", "2c", 0.5, 0, 0.5], ["Sn", "4k", 0, 0, 0.1993], ["Sn", "4k", 0, 0, 0.3975], ["Sn", "4l", 0, 0.5, 0.0995], ["O", "4h", 0.1942, 0, 0.5], ["O", "4i", 0, 0.2972, 0], ["O", "8n", 0, 0.3088, 0.2032], ["O", "8n", 0, 0.3092, 0.3955], ["O", "8o", 0.1912, 0, 0.0959], ["O", "8o", 0.2029, 0, 0.2987]], "relaxed_in": "r²SCAN", "starting_structure": "a calculated one from the Materials Project"}, "values": {"host_band_gap_eV": 3.7, "stable_charges": null, "transition_levels": [{"charges": "+4/+3", "above_valence_band_eV": 2.27, "below_conduction_band_eV": 1.43}, {"charges": "+3/+2", "above_valence_band_eV": 2.84, "below_conduction_band_eV": 0.86}, {"charges": "+2/+1", "above_valence_band_eV": null, "below_conduction_band_eV": null}, {"charges": "+1/0", "above_valence_band_eV": null, "below_conduction_band_eV": null}]}, "ground_state": {"method": "r²SCAN", "program": "our DFT code", "energy_above_hull_meV_per_atom": 30, "magnetic_order": "none"}, "notes_on_the_results": {"notes": ["VASP then ran HSE06 on three of the defect's structures and on the perfect cell, with the atoms held. Those are the states that were stable in r²SCAN or might become so, with any other spin that lay lowest in PBEsol but that neither of the two could hold, and the hybrid hasn't tested any other charge. The valence-band top is the perfect cell's highest level, moved by r²SCAN's step from its k-point to the true top, and the gap of 3.7 eV is HSE06's by our DFT code. These values leave out spin–orbit coupling, which hardly changes the ground state's gap.", "As the Fermi level rises through the gap, the defect's charge seems to go from +4 to +3, then +2, then +1, then 0. (+4/+3) lies 2.27 eV above the valence-band top and 1.43 eV below the conduction-band bottom. (+3/+2) lies 2.84 eV above the valence-band top and 0.86 eV below the conduction-band bottom. (+2/+1) isn't settled: at a charge of +1, its electron might trap itself in so polar a crystal, and no distortion that would trap it was calculated. (+1/0) isn't settled: at a charge of +1, its electron might trap itself in so polar a crystal, and no distortion that would trap it was calculated. It isn't known whether the defect can turn negative.", "Counting from the valence-band top, the study from r²SCAN's energies, in the same gap, has (+4/+3) at 2.31 eV; (+3/+2) at 2.76 eV; (+2/+1) not settled; (+1/0) not settled. Not all of that study's levels are settled.", "At a charge of +4, it has 6 O at 1.89 to 2.12 Å. At a charge of +3, with one unpaired electron and 66% of the atoms' spin on one Ti, it has 6 O at 1.91 to 2.04 Å. At a charge of +2, it has 6 O at 1.93 to 2.07 Å."]}, "run_times": {"this_property": ["Our DFT code, r²SCAN single point (30 atoms, 32 k-points): 15 s on 4 vCPUs (Intel Xeon 6975P-C).", "Our DFT code, HSE06 single point with band energies (30 atoms, 36 k-points, bands at 2 k-points): 78 s on 16 vCPUs (AMD EPYC 9R45).", "Our DFT code, r²SCAN single point with band energies (30 atoms, 50 k-points, bands at 4 k-points): 11 s on 4 vCPUs (AMD EPYC 9R45).", "Our DFT code, r²SCAN DFPT Γ-point phonons, permittivity and Born charges with their ground state (30 atoms, 50 k-points, further k-points of its own for the field's response): 5.3 min on 4 vCPUs (AMD EPYC 9R45).", "pydefect, finite-size charge corrections, 16 runs: 2 to 3 s each on 4 vCPUs, summing to 40 s.", "Its runs, timed or not, include those on the perfect crystal, and the semilocal search for the defect's structures."]}}